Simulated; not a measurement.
{"formula": "ZrMn6Ge6", "space_group": "P6/mmm", "property": "magnetic ground state among collinear orders", "method": {"name": "r²SCAN", "program": "dft", "known_error": "On metals of V to Ni other than oxides and halides in our tests, it told rightly whether a magnet has a net moment or is an antiferromagnet in 82 of 96, made strong magnets' net moments 14% too large on average, and gave moments to 13 of 22 that have no magnetic order. Its competing phases and elements may have used one too. Put on one zero, their energies agreed within 0.13 meV per atom in nine of ten, but about one magnetic run in fifty ended in another state."}, "notes": ["The moments are spins alone, and a site's is that within a sphere whose radius is about 0.4 of its atom's shortest bond.", "A label such as Ge2 counts that element's sites, in the structure's order.", "r²SCAN can give a metal moments that are too large, or that the real one lacks, and can choose the wrong order."], "caution": "Some of these results are doubtful; see the notes after them.", "structure": {"cell": {"a": 5.104, "c": 8.147}, "sites": [["Zr", "1a", 0, 0, 0], ["Mn", "6i", 0.5, 0, 0.2499], ["Ge", "2c", "1/3", "2/3", 0], ["Ge", "2d", "1/3", "2/3", 0.5], ["Ge", "2e", 0, 0, 0.3393]], "relaxed_in": "r²SCAN", "starting_structure": "a measured one from the Crystallography Open Database"}, "values": {"magnetic_order": "antiferromagnetic", "kind_of_order_is_decided_in_this_method": true, "net_moment_μB_per_formula_unit": 0.0, "site_moments_μB": {"Mn": [2.44, -2.44], "Ge2": [0.14, -0.14], "Ge3": [0.15, -0.15]}, "list_of_orders": [{"order": "the ground state's order (spins opposed in none of the Mn–Mn pairs at 2.55 Å and half at 4.07 Å)", "energy_meV_per_magnetic_atom": -10.1}, {"order": "parallel spins", "energy_meV_per_magnetic_atom": 0}, {"order": "spins opposed in none of the Mn–Mn pairs at 2.55 Å and all at 4.07 Å", "energy_meV_per_magnetic_atom": 48}, {"order": "spins opposed in 1/3 of the Mn–Mn pairs at 2.55 Å and 1/3 at 4.07 Å", "energy_meV_per_magnetic_atom": 112}]}, "ground_state": {"method": "r²SCAN", "program": "dft", "energy_above_hull_meV_per_atom": 4}, "notes_on_the_results": {"notes": ["By their coarse meshes of k-points, the list's energies can be several meV off.", "Spins are parallel out to 2.55 Å, and opposed in half of the Mn–Mn pairs at 4.07 Å and in none at 4.42 Å. The spins form (001) layers 4.1 Å apart, two up and two down.", "This is the lowest state found from 19 collinear starts. The list's distances and energies, per Mn, are from rougher runs with fewer k-points, on the structure relaxed from parallel spins. With the two compared states relaxed and with the full k-points, this state lies 10.6 meV per Mn below parallel spins. The list leaves out further states, from +49 up."]}}